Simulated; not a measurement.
{"formula": "Ba2V2Te2O11", "space_group": "P2_1/m", "property": "the gap and the moments in a hybrid functional", "method": {"name": "a hybrid functional, starting from the crystal as relaxed in r²SCAN", "program": "dft", "settings": {"hybrid": "PBE0"}, "run_in": "PBE0", "as_run": ["The DFT code calculated the crystal as relaxed in r²SCAN, with no atom moved, in PBE0, which has 25% exact exchange at every range, with the rest of exchange and correlation from PBE."], "in_general": "Bands and any moments are made self-consistent in the hybrid from the ground state's magnetic order, with atoms held and without spin–orbit coupling. The less a crystal screens, the more exact exchange it needs. In our tests against 125 nonmagnetic solids' measured gaps, HSE06 was mostly nearer where PBE0 gave under 5 eV, which averaged 0.5 too wide. PBE0 was nearer above. Beyond 6.5 eV both fell short. The DFT code gives the levels and the moments, and our own scripts find the band edges among them."}, "notes": ["The DFT code calculated the crystal as relaxed in r²SCAN, with no atom moved, in PBE0, which has 25% exact exchange at every range, with the rest of exchange and correlation from PBE."], "values": {"band_gap_by_PBE0_in_eV": 5.34}, "structure": {"cell": {"a": 7.525, "b": 7.684, "c": 9.629, "beta": 93.81}, "sites": [["Ba", "2e", 0.1313, 0.25, 0.3556], ["Ba", "2e", 0.8662, 0.25, 0.9275], ["V", "2e", 0.3887, 0.25, 0.0754], ["V", "2e", 0.6854, 0.25, 0.5131], ["Te", "4f", 0.289, 0.0359, 0.7382], ["O", "2e", 0.1959, 0.25, 0.6464], ["O", "2e", 0.3385, 0.25, 0.8896], ["O", "2e", 0.4846, 0.25, 0.4346], ["O", "2e", 0.6145, 0.25, 0.1175], ["O", "2e", 0.6787, 0.25, 0.6832], ["O", "4f", 0.082, 0.5195, 0.8195], ["O", "4f", 0.1949, 0.5676, 0.5507], ["O", "4f", 0.2957, 0.0751, 0.1422]], "relaxed_in": "r²SCAN", "starting_structure": "a measured one from the Crystallography Open Database"}, "notes_on_the_results": {"notes": ["Band gap (PBE0): 5.34 eV, indirect, from the zone-boundary point k = (0.5, 0, 0) to the zone-boundary point k = (0.5, 0, −0.5). The least direct gap is 5.37 eV, at the zone-boundary point k = (0.5, 0, −0.5). r²SCAN's own gap is 3.55 eV, and its least direct gap is 3.57 eV. Here k is in the reciprocal axes of the conventional cell."]}, "run_times": {"this_calculation": ["PBE0 single point with band energies (34 atoms, 12 k-points, bands at 6 k-points): 38 s on 16 vCPUs (AMD EPYC)."]}}